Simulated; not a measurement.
{"formula": "RbHoSiSe4", "space_group": "P2_1/m", "property": "band gap", "method": {"name": "HSE06, without phonons or spin–orbit coupling", "program": "our DFT code", "known_error": "In our tests on six semiconductors with 4f electrons in the core, HSE06's gap was narrower than the measured one, mostly an edge of absorption, by 0.35 eV on average and by up to 0.6."}, "notes": ["Real 4f levels can lie within the gap, and absorb light below it.", "Coordinates of k are in the reciprocal axes of the conventional cell.", "The remaining notes are on the crystal's structure and ground state.", "Ho is calculated as trivalent, with its 4f electrons held in the core, so their moment and levels are left out. Its PAW file is pslibrary's, regenerated with an added f projector that was set by agreement with VASP."], "structure": {"cell": {"a": 6.559, "b": 6.903, "c": 9.181, "beta": 108.85}, "sites": [["Rb", "2e", 0.2492, 0.25, 0.441], ["Ho", "2e", 0.2712, 0.25, 0.9494], ["Si", "2e", 0.7171, 0.25, 0.8296], ["Se", "2e", 0.911, 0.25, 0.6684], ["Se", "2e", 0.9303, 0.25, 0.0769], ["Se", "4f", 0.4856, 0.5052, 0.7913]], "relaxed_in": "r²SCAN+rVV10", "starting_structure": "a calculated one from the Alexandria database"}, "values": {"band_gap_eV": 2.77, "gap_type": "indirect", "valence_top_at": "Γ", "conduction_bottom_at": "zone-boundary point k = (0.5, 0, −0.5)", "least_direct_gap_eV": 2.93, "least_direct_gap_at": "zone-boundary point k = (0.5, 0, −0.5)"}, "ground_state": {"method": "r²SCAN+rVV10", "program": "our DFT code", "energy_above_hull_meV_per_atom": 0, "band_gap_eV": 2.29, "magnetic_order_without_4f_moments": "none"}, "run_times": {"this_property": ["Our DFT code, HSE06 single point with band energies (14 atoms, 24 k-points, bands at 4 k-points): 3.1 min on 16 vCPUs (Intel Xeon)."]}}